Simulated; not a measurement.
{"formula": "Ho2CoGe2", "space_group": "C2/m", "property": "magnetic moments under pressure", "method": {"name": "r²SCAN, from cells of slightly less and more volume with the shape and atoms relaxed, at 0 K", "program": "our DFT code", "known_error": "In our tests of r²SCAN on three strongly magnetic metals, the net moment's fall with pressure was within 12% of the measured one in two of them, but three times too small in YFe₂, and in 29 crystals whose d ln m/d ln V was 1 or more, another meta-GGA found no magnetic order in half, and typically differed by a factor of two in the rest; none of those tests used our PAW files with 4f in the core."}, "notes": ["The remaining notes are on the crystal's structure and ground state.", "Ho is calculated as trivalent, with its 4f electrons held in the core, so their moment and levels are left out. Its PAW file is pslibrary's, regenerated with an added f projector that was set by agreement with VASP.", "r²SCAN puts the magnetic metals Cr, Fe and Co too low in energy beside many of their compounds, so one that has been made can seem unstable, most of all where that element is among its competing phases.", "r²SCAN can give a metal moments that are too large, or that the real one lacks, and can choose the wrong order."], "caution": "The crystal's structure or ground state is in some doubt; see the notes after the results.", "structure": {"cell": {"a": 10.379, "b": 4.201, "c": 10.105, "beta": 118.6}, "sites": [["Ho", "4i", 0.0059, 0, 0.3329], ["Ho", "4i", 0.1849, 0, 0.1067], ["Co", "4i", 0.2726, 0, 0.6313], ["Ge", "4i", 0.3472, 0, 0.4306], ["Ge", "4i", 0.4867, 0, 0.1262]], "relaxed_in": "r²SCAN", "starting_structure": "a calculated one from the Materials Project"}, "values": {"log_moment_slope_with_log_volume": 1.59, "hydrostatic_bulk_modulus_GPa": 98.7}, "ground_state": {"method": "r²SCAN", "program": "our DFT code", "energy_above_hull_meV_per_atom": 7, "magnetic_order_without_4f_moments": "antiferromagnetic", "kind_of_order_is_decided_in_this_method": false}, "notes_on_the_results": {"notes": ["With 2% less and more volume (steps of 0.02 in ln V), and the shape and atoms relaxed, in the same magnetic order, the pressure changes by +2.06 and −1.88 GPa, which is a bulk modulus of 98.7 GPa. Each 1% of volume changes a by 0.37%, b by 0.28% and c by 0.37%, and the angles too.", "The integral of the spin density's size, which is 0.35 μB per atom, changes by −3.21% when squeezed and by +3.14% when stretched, so d ln m/d ln V is 1.59.", "The remaining notes are on the crystal's structure and ground state.", "The magnetic order is undecided, since the lowest states are too close to rank with confidence."]}, "run_times": {"this_property": ["Our DFT code, r²SCAN relaxation in a fixed cell, 7 runs (20 atoms, 240 k-points, spin-polarised): from 1.7 min (2 steps) to 3.9 min (5 steps) on 16 vCPUs (AMD EPYC), summing to 18 min."]}}